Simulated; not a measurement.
{"formula": "Ca5PaN5", "space_group": "C2/m", "property": "relaxed structure and formation energy", "method": {"name": "r²SCAN", "program": "dft", "known_error": "On compounds of Pa to Cm in our tests, with or without rVV10, it missed over 50 measured formation enthalpies by 0.07 to 0.08 eV per atom and 147 volumes by 2.2% on average. Its competing phases and elements may have used any of our builds. Put on one zero, their energies agreed within 0.13 meV per atom in nine of ten, but about one magnetic run in fifty ended in another state."}, "notes": ["A learned potential took the relaxation's first steps, and DFT finished it. No distortion of lower symmetry was looked for, except any that an order of spins or orbitals brings, so the crystal may be unstable against one.", "The values with spin–orbit coupling rest on a further run, with no atom moved. All the others leave it out. With Pa to Cm we haven't tested the coupling's effect on the formation energy against measurement, and it can differ much between functionals and between programs. The states at the Fermi level that it has with the coupling are averaged over about 0.1 eV.", "The hull is built from a list of measured and predicted phases of these elements, in the same method. Most of those were relaxed by a learned potential and then loosely by DFT, which in a few left the potential's cell as it was.", "In our tests the cohesive energies of Th to Cm missed by up to 1 eV per atom.", "A label such as Ca1 counts that element's sites, in the structure's order.", "The formation energy is relative to fcc Ca, tetragonal Pa and N₂ molecules.", "Our list of phases has no other structure of this formula, so none was compared.", "Few compounds of Pa have been made, so a missing competing phase is likelier than usual.", "Protactinium has no stable isotope, so this crystal is radioactive.", "With spin–orbit coupling a gap in r²SCAN is usually too narrow, so it needn't be nearer the real one than the gap without."], "caution": "Some of these results are doubtful; see the notes after them.", "values": {"formation_energy_eV_per_atom": -1.314, "energy_above_hull_meV_per_atom": 33, "cohesive_energy_eV_per_atom": 5.02, "band_gap_eV": 0.17, "gap_is_direct": false, "least_direct_gap_eV": 0.2, "density_g_per_cm3": 4.53, "volume_Å3_per_atom": 16.71, "magnetic_order": "none", "formation_energy_with_spin_orbit_eV_per_atom": -1.323, "band_gap_with_spin_orbit_eV": 0.0, "states_at_fermi_level_with_spin_orbit_per_eV_per_atom": 0.04, "dimensions_of_bonding": 3, "is_polar": false, "nearest_neighbours_Å": {"Pa–N": 2.31, "Ca–N": 2.4}, "neighbours": {"Ca1": "4 N (2 at 2.40 and 2 at 2.49 Å) [CaN₄ square, angles 84 to 96°]", "Ca2 and Ca3": "5 N at 2.42 to 2.61 Å [CaN₅ square pyramid]", "Pa": "6 N (2 at 2.31, 2 at 2.34 and 2 at 2.45 Å) [PaN₆ octahedron]", "N1": "2 Pa at 2.45 Å and 4 Ca (2 at 2.52 and 2 at 2.61 Å)", "N2 and N3": "1 Pa at 2.31 to 2.34 Å and 5 Ca at 2.40 to 2.55 Å"}, "shortest_distances_of_other_pairs_Å": {"Ca–Ca": 3.23, "Ca–Pa": 3.47}, "lowest_mixture_of_other_formulas": [{"formula": "Ca2PaN3", "space_group": "Fddd", "share_of_atoms": 0.545, "formation_energy_eV_per_atom": -1.677, "structure_is_by_analogy": true}, {"formula": "Ca3N2", "space_group": "Ia-3", "share_of_atoms": 0.455, "formation_energy_eV_per_atom": -0.953, "structure_is_from": "the Materials Project"}], "energy_above_that_mixture_meV_per_atom": 33}, "structure": {"cell": {"a": 11.351, "b": 4.898, "c": 6.973, "beta": 108.49}, "sites": [["Ca", "2a", 0, 0, 0], ["Ca", "4i", 0.3084, 0, 0.1728], ["Ca", "4i", 0.3224, 0, 0.6429], ["Pa", "2c", 0, 0, 0.5], ["N", "2d", 0, 0.5, 0.5], ["N", "4i", 0.1472, 0, 0.3342], ["N", "4i", 0.1556, 0, 0.8152]], "relaxed_in": "r²SCAN", "before_relaxation": {"source": "a calculated one from the Alexandria database", "space_group": "C2/m", "cell": {"a": 11.403, "b": 4.921, "c": 7.012, "beta": 108.48}, "sites": [["Ca", "2a", 0, 0, 0], ["Ca", "4i", 0.309, 0, 0.1729], ["Ca", "4i", 0.3228, 0, 0.6437], ["Pa", "2c", 0, 0, 0.5], ["N", "2d", 0, 0.5, 0.5], ["N", "4i", 0.147, 0, 0.3347], ["N", "4i", 0.1552, 0, 0.8142]]}}, "notes_on_the_results": {"notes": ["With a gap as narrow as this crystal's, r²SCAN can put the wrong valley lowest, as it does in Ge.", "Through its 4 N, Ca1 shares edges with 2 Ca and 2 Pa, and corners with 12 Ca (Ca–N–Ca 96 to 177°). Through its 5 N, Ca2 shares edges with 6 Ca and 2 Pa, and corners with 7 Ca (Ca–N–Ca 95 to 180°) and 2 Pa. Through its 5 N, Ca3 shares edges with 5 Ca and 3 Pa, and corners with 9 Ca (Ca–N–Ca 95 to 180°). Through its 6 N, Pa shares edges with 12 Ca, and corners with 4 Ca and 2 Pa (Pa–N–Pa 180°).", "The relaxed crystal is itself among the listed phases, one from Alexandria.", "No moments survive from a start with parallel spins.", "The band gap is indirect, from the zone-boundary point k = (1, 0, 0) to Γ. The least direct gap lies at Γ. Here k is in the reciprocal axes of the conventional cell.", "With spin–orbit coupling any gap is at most 0.03 eV.", "In r²SCAN, a gap as narrow as this crystal's is often half the real one, or less."]}, "run_times": {"relaxation_and_ground_state": ["The learned potential PET-MAD, first guess at the structure, which DFT may not use (11 atoms): 10 s on 4 vCPUs (AMD EPYC).", "r²SCAN single point, 6 runs (11 atoms): from 10 s (72 k-points, light settings) to 37 s (240 k-points) on 4 vCPUs (Intel Xeon), summing to 2.1 min.", "r²SCAN relaxation (11 atoms, 240 k-points, 6 steps): 16 s on 16 vCPUs (Intel Xeon).", "r²SCAN single point with band energies (11 atoms, 135 k-points, bands at 196 k-points): 20 s on 16 vCPUs (Intel Xeon).", "r²SCAN single point with band energies (11 atoms, 135 k-points, bands at 20 k-points): 18 s on 4 vCPUs (Intel Xeon).", "r²SCAN+SOC single point with band energies (11 atoms, 72 k-points, bands at 11 k-points): 12 s on 16 vCPUs (Intel Xeon).", "r²SCAN+SOC single point with density of states (11 atoms, 120 k-points, 960-point k-mesh for the density of states): 2.4 min on 16 vCPUs (Intel Xeon).", "Together these used 62 vCPU-minutes."]}}